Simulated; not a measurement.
{"series": "A radical breaks one of a surface atom's bonds (the etchant: H; the surface: Si(100)-(2×1), with one H on each dimer atom; the site: 1; the atom's end groups: H; the atom's bonds to the solid: 3; the atom that the radical attacks: the reacting one; the strain, in %: 2; the kind of bond: one to the solid)", "what_changes": "the bond", "about": "These values are gathered from the members' own records, and the series may have further members that aren't given here. A pair of members is compared in the methods that have both. The methods disagree on it if two put it in opposite orders, each by more than any stated margin, and it's otherwise too close to tell if one is within that margin. Signs are counted likewise. A percentage is null where the mean size is within the margin. Agreement between methods doesn't show that they're right.", "quantities": [{"quantity": "the largest rise on the whole way from the reactants to the products, any desorption included, in eV", "methods_and_checks": ["Plane-wave PAW DFT on slabs in VASP 6.6.1, with no zero-point terms. A learned potential proposed the structures, r²SCAN+rVV10 converged them, and any other method is a single point on those. For five abstractions of H from silanes and germane by H or Br atoms in the gas, whose measured activation energies are 0.03 to 0.22 eV, r²SCAN+rVV10 and HSE06-D3(BJ) gave no barrier, and CCSD(T) on r²SCAN+rVV10's paths was 67% too low, so all missed our mark. The highest step of one atom's removal didn't predict the measured activation energies of eight whole etches of Si and SiO₂, and missed our mark. Three of those, all by halogens or their atoms, had a stage for which no path to a stable product was found, and the other five were off by 0.8 eV on average (about 80%). These checks, and any counts of repeated searches, are from calculations in our DFT code, another code. The quickest 26 of 28 steps that were searched afresh in both codes had the same sort of outcome, though in one a search found only a part of the path. Their r²SCAN+rVV10 barriers and other energies differed by a mean 0.018 eV (under 2%), and by at most 0.05 eV but for two reaction energies (0.13 and 0.28 eV), whose searches probably found different products. The other 2 weren't compared. RPBE has no dispersion term, so can put a state that dispersion binds, as it does a large adsorbed molecule, far too high. The methods' agreement is therefore also counted without it. A value “on a cluster” is a hybrid's on the slab, corrected to the named method on a cluster that is cut from it, and so isn't independent of that hybrid's."], "members": [{"member": "to *Si (a back bond)", "note": "No saddle was found. Its own record lists a doubt. A search for the etchant's first reaction there has a record of its own. Its path was found by leading the etchant in along one line, and a free one may react elsewhere first.", "r²SCAN+rVV10": 0.0}, {"member": "to *SiH (a dimer bond)", "note": "No saddle was found. Its own record lists a doubt. Its path was found by leading the etchant in along one line, and a free one may react elsewhere first.", "r²SCAN+rVV10": 0.0}]}, {"quantity": "the reaction energy, in eV", "methods_and_checks": ["Plane-wave PAW DFT on slabs in VASP 6.6.1, with no zero-point terms. A learned potential proposed the structures, r²SCAN+rVV10 converged them, and any other method is a single point on those. For five abstractions of H from silanes and germane by H or Br atoms in the gas, whose measured activation energies are 0.03 to 0.22 eV, r²SCAN+rVV10 and HSE06-D3(BJ) gave no barrier, and CCSD(T) on r²SCAN+rVV10's paths was 67% too low, so all missed our mark. The highest step of one atom's removal didn't predict the measured activation energies of eight whole etches of Si and SiO₂, and missed our mark. Three of those, all by halogens or their atoms, had a stage for which no path to a stable product was found, and the other five were off by 0.8 eV on average (about 80%). These checks, and any counts of repeated searches, are from calculations in our DFT code, another code. The quickest 26 of 28 steps that were searched afresh in both codes had the same sort of outcome, though in one a search found only a part of the path. Their r²SCAN+rVV10 barriers and other energies differed by a mean 0.018 eV (under 2%), and by at most 0.05 eV but for two reaction energies (0.13 and 0.28 eV), whose searches probably found different products. The other 2 weren't compared. RPBE has no dispersion term, so can put a state that dispersion binds, as it does a large adsorbed molecule, far too high. The methods' agreement is therefore also counted without it. A value “on a cluster” is a hybrid's on the slab, corrected to the named method on a cluster that is cut from it, and so isn't independent of that hybrid's."], "members": [{"member": "to *Si (a back bond)", "note": "Its own record lists a doubt. A search for the etchant's first reaction there has a record of its own.", "r²SCAN+rVV10": -1.04, "HSE06-D3(BJ)": -0.99, "rev-vdW-DF2": -1.1, "RPBE": -0.89, "ωB97M-V on a cluster": -1.04}, {"member": "to *SiH (a dimer bond)", "note": "Its own record lists a doubt.", "r²SCAN+rVV10": -1.35, "HSE06-D3(BJ)": -1.28, "rev-vdW-DF2": -1.38, "RPBE": -1.14, "ωB97M-V on a cluster": -1.33}], "agreement": {"margin": 0.03, "all methods but RPBE and ωB97M-V on a cluster": {"on_each_member's_sign": {"agree": 2, "disagree": 0}, "on_each_pair's_order": {"agree": 1, "disagree": 0}}, "all methods": {"on_each_member's_sign": {"agree": 2, "disagree": 0}, "on_each_pair's_order": {"agree": 1, "disagree": 0}}, "HSE06-D3(BJ) against r²SCAN+rVV10": {"on_each_member's_sign": {"agree": 2, "disagree": 0}, "on_each_pair's_order": {"agree": 1, "disagree": 0}, "mean_difference": 0.06, "mean_absolute_difference_as_percent_of_the_mean_size": 5.0, "mean_absolute_difference_in_changes_between_members_as_percent_of_their_mean_size": 6.5}, "rev-vdW-DF2 against r²SCAN+rVV10": {"on_each_member's_sign": {"agree": 2, "disagree": 0}, "on_each_pair's_order": {"agree": 1, "disagree": 0}, "mean_difference": -0.045, "mean_absolute_difference_as_percent_of_the_mean_size": 3.8, "mean_absolute_difference_in_changes_between_members_as_percent_of_their_mean_size": 9.7}, "RPBE against r²SCAN+rVV10": {"on_each_member's_sign": {"agree": 2, "disagree": 0}, "on_each_pair's_order": {"agree": 1, "disagree": 0}, "mean_difference": 0.18, "mean_absolute_difference_as_percent_of_the_mean_size": 15.1, "mean_absolute_difference_in_changes_between_members_as_percent_of_their_mean_size": 19.4}, "ωB97M-V on a cluster against r²SCAN+rVV10": {"on_each_member's_sign": {"agree": 2, "disagree": 0}, "on_each_pair's_order": {"agree": 1, "disagree": 0}, "mean_difference": 0.01, "mean_absolute_difference_as_percent_of_the_mean_size": 0.8, "mean_absolute_difference_in_changes_between_members_as_percent_of_their_mean_size": 6.5}}}]}